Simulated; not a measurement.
{"formula": "Rb2KSbS4", "space_group": "I-42m", "property": "Mössbauer parameters", "of": {"nucleus": "121Sb"}, "method": {"name": "r²SCAN+rVV10", "program": "dft", "known_error": "In our tests its isomer shifts missed 16 measured ones by 0.5 mm/s on average, and its quadrupole couplings missed 83 measured ones of various elements, three of them Sb's, by 10% in the median."}, "notes": ["The parameters are for atoms at rest. Velocities are for the γ ray of 37.13 keV. The coupling is eQVzz, for the ground level's tabulated quadrupole moment Q of −543 mb (Stone, IAEA, INDC(NDS)-0833, 2021).", "The isomer shift is against InSb, from the density at the nucleus by a straight line that is fitted to the measured shifts of 16 sites. In our tests that line put InSb itself at +0.47 mm/s, and not at zero. How well it ranks similar crystals hasn't been tested.", "Spin–orbit coupling is left out, which can move the gradients at and beside Sb. In our tests it moved some heavy elements' by next to nothing, and Bi's in Bi₂Se₃ by over half.", "The remaining notes are on the crystal's structure and ground state.", "The gap in r²SCAN+rVV10 is typically 20 to 30% too narrow, by our tests."], "values": {"sites": {"Sb": {"isomer_shift_mm_per_s": 2.78, "quadrupole_coupling_mm_per_s": 0.17, "Vzz_1e21_V_per_m2": -0.39, "asymmetry": 0, "Vzz_axis": "along c"}}}, "structure": {"cell": {"a": 7.947, "c": 7.68}, "sites": [["Rb", "4c", 0, 0.5, 0], ["K", "2a", 0, 0, 0], ["Sb", "2b", 0, 0, 0.5], ["S", "8i", 0.1703, 0.1703, 0.3203]], "relaxed_in": "r²SCAN+rVV10", "starting_structure": "a calculated one from the Alexandria database"}, "ground_state": {"method": "r²SCAN+rVV10", "program": "dft", "energy_above_hull_meV_per_atom": 17, "magnetic_order": "none"}, "notes_on_the_results": {"notes": ["By Löwdin's projections, Sb's valence shell holds 1.34 s and 2.52 p electrons, of which the p orbital along the axis of Vzz holds 0.84 electrons, and the two across it 0.84 each on average. These counts move charge from anions to cations, so they compare only between sites with like neighbours, and to about 0.03 electron. In our tests an imbalance of under 0.2 electron followed the gradient poorly. In a few test crystals an s electron was worth about −19 mm/s of shift, and a p electron +1."]}, "run_times": {"this_property": ["r²SCAN+rVV10 single point with electric field gradients (8 atoms, 192 k-points): 31 s on 4 vCPUs (Intel Xeon).", "r²SCAN+rVV10 single point (8 atoms, 192 k-points): 26 s on 4 vCPUs (Intel Xeon).", "Together these used 3.8 vCPU-minutes."]}}